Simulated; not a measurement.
{"formula": "MgAu2", "space_group": "Cmcm", "property": "orbital make-up of the electronic states", "method": {"name": "r²SCAN, with Löwdin's projections of the states", "program": "our DFT code", "known_error": "In our tests on 61 crystals, our DFT code and VASP agreed within 0.05 eV on a centre and 1 point on a share nine times in ten, but another choice of orbitals often changes a share by 10 to 60% of itself, and typically moves a centre by 0.1 eV, or by 0.3 for an early metal's d and 0.7 for a metal's p."}, "notes": ["Our DFT code projects the states on free atoms' orbitals, made orthogonal by Löwdin's method, and our own script averages over energy, so counts and shares are approximate.", "A shell's centre is the mean energy of the middle 80% of its filled states, over all its element's atoms, and its marks are the means around their 10% and 90% points. Its count includes its share of the bonds, so a formally empty shell has one too.", "Energies are from the Fermi level, and states are counted down to −12 eV. A shell may have gaps between its marks, so its centre is a mean and needn't be a level. Weight in a distant band can pull a mark far out, and the centre too.", "Densities of states are of both spins, and are converged to about 5%, except beside narrow peaks and in dips. Those at the Fermi level are averaged over about 0.1 eV, so beside a steep edge they take in its tail.", "These states are calculated without spin–orbit coupling, which would split Au 5d."], "caution": "Some of these results are doubtful; see the notes after them.", "values": {"filled_shells": {"Au 5d": {"electrons_per_atom": 9.8, "centre_eV": -4.86, "lower_mark_eV": -6.4, "upper_mark_eV": -3.2}}, "states_at_the_fermi_level_per_eV_per_atom": 0.25, "mean_states_per_eV_per_atom_in_ranges_from_the_fermi_level": {"−1.5 to 0 eV": 0.26, "−0.3 to 0 eV": 0.24, "0 to 0.3 eV": 0.25, "0 to 1.5 eV": 0.26}, "shares_at_the_fermi_level_percent": {"Au 5d": 15, "the rest": 85}, "states_at_the_fermi_level_per_eV_per_atom_of_its_element": {"Au 5d": 0.056}}, "structure": {"cell": {"a": 3.898, "b": 12.835, "c": 4.171}, "sites": [["Mg", "4c", 0, 0.094, 0.25], ["Au", "4c", 0, 0.4255, 0.25], ["Au", "4c", 0, 0.7533, 0.25]], "relaxed_in": "r²SCAN", "starting_structure": "a calculated one from the Materials Project"}, "ground_state": {"method": "r²SCAN", "program": "our DFT code", "energy_above_hull_meV_per_atom": 4, "magnetic_order": "none"}, "notes_on_the_results": {"notes": ["Within 1.5 eV of the Fermi level the density of states, per eV and atom and averaged over about 0.1 eV, is highest (0.29) at −0.50 eV. Within 1.5 eV of the Fermi level it is lowest (0.24) at +1.10 eV.", "The rest of the states lies in shells that aren't named, such as most elements' outer s, or in no orbital, as between the atoms. At the Fermi level it is so large that the named shells are a poor description. Most metals' empty p shells aren't projected on, so their neighbours' counts and shares take in part of that weight."]}, "run_times": {"this_property": ["Our DFT code, r²SCAN single point with density of states (6 atoms, 900 k-points, 5,184-point k-mesh for the density of states): 23 s on 16 vCPUs (AMD EPYC)."]}}